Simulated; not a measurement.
{"material": "amorphous Ge₂₀Se₅₀Te₃₀", "nominal_atomic_percent": {"Ge": 20.0, "Se": 50.0, "Te": 30.0}, "how_its_cells_were_made": "A learned potential (a NEP) cooled 6 melts of about 100 atoms (starting temperature 1200 K) at 0.7 K/ps, under 0.3 GPa, and another, PET-MAD, annealed them. VASP, in r²SCAN+rVV10 without spin, then relaxed each glass's atoms and volume at 0 K. The melts were cooled under a load, which was chosen to bring six trial glasses near their measured densities. So fast a quench leaves more disorder than a real glass has, and the composition may really crystallise or unmix.", "cell": "Number 2 of 6. One cell's values scatter about the glass's.", "atoms_in_the_cell": {"Ge": 20, "Se": 50, "Te": 30}, "structure": {"method": "A learned potential's quench, last relaxed in r²SCAN+rVV10 by our DFT code.", "cubic_cell_side_angstrom": 14.962, "positions_angstrom": {"Ge": [[11.53, 12.6, 4.56], [7.01, 9.33, 14.26], [14.63, 14.69, 13.81], [8.14, 7.57, 1.97], [13.7, 13.04, 7.31], [3.45, 13.21, 3.8], [9.44, 4.92, 8.62], [2.93, 4.22, 1.86], [5.9, 4.97, 1.89], [8.79, 14.92, 4.69], [10.1, 7.69, 9.87], [8.87, 0.71, 1.09], [5.99, 13.1, 6.13], [4.98, 1.87, 10.31], [10.51, 9.19, 14.85], [13.95, 10.08, 4.97], [11.68, 1.81, 14.26], [7.33, 0.99, 12.78], [12.16, 0.93, 5.59], [8.42, 12.66, 14.19]], "Se": [[1.54, 14.63, 12.34], [11.45, 3.58, 8.89], [7.31, 13.9, 0.98], [13.81, 0.47, 7.27], [9.23, 9.92, 9.82], [14.02, 2.01, 14.13], [1.8, 11.61, 3.16], [8.65, 5.9, 10.63], [14.39, 12.74, 9.54], [7.38, 6.0, 0.35], [7.17, 2.56, 11.0], [11.57, 12.1, 6.89], [0.34, 11.82, 5.99], [10.85, 10.95, 11.24], [8.07, 3.66, 7.16], [4.83, 8.67, 13.6], [4.82, 14.53, 10.92], [0.05, 13.65, 0.9], [9.3, 12.77, 3.76], [8.93, 8.28, 13.32], [7.46, 6.92, 4.16], [10.91, 1.84, 11.98], [6.54, 0.29, 5.27], [12.48, 10.87, 3.27], [4.85, 3.1, 0.93], [0.51, 8.75, 3.68], [2.74, 14.59, 5.65], [7.06, 9.65, 1.65], [10.31, 11.57, 0.21], [12.88, 8.82, 6.65], [12.17, 7.56, 11.0], [8.1, 2.4, 14.56], [5.32, 11.8, 4.27], [7.8, 12.11, 7.32], [3.81, 14.8, 2.07], [10.06, 0.5, 6.62], [10.23, 6.95, 7.58], [5.21, 0.01, 13.2], [7.24, 4.6, 3.82], [9.08, 1.78, 3.19], [2.14, 3.11, 3.77], [6.65, 11.43, 13.24], [12.87, 13.45, 12.75], [3.97, 6.33, 2.31], [4.74, 2.0, 7.96], [10.46, 7.92, 1.91], [2.22, 5.19, 7.79], [1.32, 4.27, 0.11], [12.75, 14.48, 3.81], [11.01, 14.84, 0.49]], "Te": [[12.95, 9.95, 10.24], [13.98, 7.0, 0.05], [1.6, 6.87, 5.86], [13.44, 6.37, 6.05], [1.54, 0.96, 2.34], [5.62, 4.34, 7.56], [3.24, 3.24, 11.66], [12.17, 4.03, 11.25], [4.23, 7.72, 5.27], [1.11, 1.69, 10.88], [1.08, 11.52, 14.25], [1.35, 9.34, 12.35], [3.84, 13.36, 7.59], [12.16, 3.48, 4.98], [13.17, 3.53, 2.42], [11.07, 3.95, 0.64], [8.35, 10.13, 5.85], [1.77, 6.56, 13.93], [4.75, 9.22, 7.54], [12.87, 14.68, 10.53], [13.05, 9.54, 14.45], [4.68, 6.28, 12.8], [2.28, 6.79, 9.78], [4.93, 7.42, 10.02], [1.34, 9.23, 8.41], [7.38, 8.18, 7.58], [9.06, 14.12, 12.12], [3.01, 10.67, 1.14], [2.63, 10.7, 10.33], [13.95, 6.73, 3.09]]}}, "density": {"method": "The volume that VASP's r²SCAN+rVV10 gave after the learned potential's quench.", "known_error": "It was about 4% under the measured density in 32 chalcogenide glasses and films.", "g_per_cm3": 4.58}, "thermal_conductivity": {"method": "Calculated by the harmonic theory of Allen and Feldman, in r²SCAN+rVV10 without spin, by our plane-wave PAW DFT code. That relaxed the cell's atoms again at its volume, to 0.003 eV/Å, and found its force constants by perturbation theory, at 300 eV and Γ. They were interpolated to 4×4×4 wavevectors, with the long-ranged forces of the Born charges. A mode's diffusivity sums its couplings to the others by the heat flux, and we gave that sum's delta function a Gaussian's standard deviation of 0.34 meV, which is four spacings of the lower half of the modes. The modes have Bose–Einstein statistics, and the structure is frozen at every temperature. Anharmonicity, the long free paths of sound waves, any electrons' heat and a film's interfaces are left out.", "known_error": "It usually reads low, and it failed its check on changes. For about 35 chalcogenide glasses and films at room temperature, it gave a median of about 0.75 of the measured value, and 0.6 to 1.15 for eight in ten. Most bulk selenides read about 0.7, as did Ge₂Sb₂Te₅, the best-measured film, while one laboratory's films and two Te-rich glasses mostly read high. It followed the changes among bulk Ge–Ga–Se glasses, but among like tellurides it did worse than assuming none. Other temperatures are unchecked, and many such glasses soften or crystallise below 600 K.", "at_300_k_w_per_m_k": 0.122, "along_x_y_and_z_at_300_k_w_per_m_k": [0.118, 0.134, 0.116], "by_temperature_w_per_m_k": {"100 K": 0.113, "150 K": 0.118, "200 K": 0.121, "250 K": 0.122, "300 K": 0.122, "400 K": 0.123, "500 K": 0.123, "600 K": 0.124}}, "dielectric_response": {"method": "Perturbation theory in r²SCAN+rVV10 by our DFT code, on one shifted k-point, with the ions' part from the harmonic modes at Γ. One soft mode can dominate that part in a cell.", "known_error": "These weren't checked against measurements, and defect levels in a quenched cell's gap can inflate them. In 99 chalcogenide cells the electronic constant was a median 6% above that of a method in VASP, and the static one 9%. In this cell, the program warned that the k-points may be too few for this response.", "electronic_dielectric_constant": 8.66, "static_dielectric_constant": 16.9, "mean_born_charges_e": {"Ge": 2.42, "Se": -1.2, "Te": 0.38}}, "run_times": ["r²SCAN+rVV10 relaxation, perturbation theory with a field and Allen–Feldman sums in our DFT code (100 atoms): 3,556 s on 16 vCPUs (AMD EPYC)."]}